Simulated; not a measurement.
{"formula": "Bi3O4F", "space_group": "C2/c", "property": "relaxed structure and formation energy", "method": {"name": "r²SCAN", "program": "dft", "known_error": "On oxides and halides in our tests, it missed measured formation enthalpies by 0.07 eV per atom and volumes by 1% on average. Its competing phases and elements may have used any of our builds. Put on one zero, their energies agreed within 0.13 meV per atom in nine of ten, but about one magnetic run in fifty ended in another state."}, "notes": ["A learned potential took the relaxation's first steps, and DFT finished it. No distortion of lower symmetry was looked for, except any that an order of spins or orbitals brings, so the crystal may be unstable against one.", "The values with spin–orbit coupling rest on a further run, with no atom moved. All the others leave it out. In our tests on four compounds of Pb, formation energies lay 0.12 eV per atom below measured enthalpies on average without the coupling, and 0.03 below with it.", "The hull is built from a list of measured and predicted phases of these elements, in the same method. Most of those were relaxed by a learned potential and then loosely by DFT, which in a few left the potential's cell as it was.", "Without spin–orbit coupling, which lowers free atoms of Tl, Pb, Bi and Po, the cohesive energy is too high.", "A label such as Bi1 counts that element's sites, in the structure's order.", "The formation energy is relative to rhombohedral Bi, O₂ molecules and F₂ molecules.", "With spin–orbit coupling a gap in r²SCAN is usually too narrow, so it needn't be nearer the real one than the gap without."], "values": {"formation_energy_eV_per_atom": -1.5, "energy_above_hull_meV_per_atom": 31, "cohesive_energy_eV_per_atom": 3.89, "band_gap_eV": 2.96, "gap_is_direct": false, "least_direct_gap_eV": 3.0, "density_g_per_cm3": 8.38, "volume_Å3_per_atom": 17.58, "magnetic_order": "none", "formation_energy_with_spin_orbit_eV_per_atom": -1.337, "band_gap_with_spin_orbit_eV": 2.67, "least_direct_gap_with_spin_orbit_eV": 2.7, "dimensions_of_bonding": 3, "is_polar": false, "nearest_neighbours_Å": {"Bi–O": 2.09, "Bi–F": 2.52}, "neighbours": {"Bi1": "8 O (4 at 2.22 to 2.36 and 4 at 2.68 to 2.94 Å)", "Bi2": "3 O (2 at 2.09 and 1 at 2.16 Å) and 1 F at 2.52 Å [distorted BiO₃ trigonal pyramid]", "O1": "3 Bi (1 at 2.09, 1 at 2.22 and 1 at 2.36 Å)", "O2": "4 Bi (2 at 2.09 to 2.16 and 2 at 2.68 to 2.94 Å, the nearest two 122° apart)", "F": "2 Bi at 2.52 Å (180° apart)"}, "shortest_distances_of_other_pairs_Å": {"Bi–Bi": 3.73}, "lowest_mixture_of_other_formulas": [{"formula": "Bi2O3", "space_group": "P2_1/c", "share_of_atoms": 0.625, "formation_energy_eV_per_atom": -1.284, "structure_is_from": "the Materials Project"}, {"formula": "BiOF", "space_group": "P4/nmm", "share_of_atoms": 0.375, "formation_energy_eV_per_atom": -1.944, "structure_is_from": "the Materials Project"}], "energy_above_that_mixture_meV_per_atom": 31}, "structure": {"cell": {"a": 17.566, "b": 5.648, "c": 5.762, "beta": 100.19}, "sites": [["Bi", "4e", 0, 0.7091, 0.25], ["Bi", "8f", 0.1567, 0.2093, 0.2829], ["O", "8f", 0.07, 0.4327, 0.111], ["O", "8f", 0.1013, 0.0448, 0.5485], ["F", "4c", 0.25, 0.25, 0]], "relaxed_in": "r²SCAN", "before_relaxation": {"source": "a calculated one from the Materials Project", "space_group": "C2/c", "cell": {"a": 17.59, "b": 5.792, "c": 5.83, "beta": 98.86}, "sites": [["Bi", "4e", 0, 0.707, 0.25], ["Bi", "8f", 0.1559, 0.2074, 0.2787], ["O", "8f", 0.0712, 0.4328, 0.102], ["O", "8f", 0.1001, 0.0531, 0.5564], ["F", "4c", 0.25, 0.25, 0]]}}, "notes_on_the_results": {"notes": ["Through its 8 O, Bi1 shares edges with 8 Bi, and corners with 4 Bi. Through its 3 O and 1 F, Bi2 shares edges with 2 Bi, and corners with 5 Bi (Bi–O/F–Bi 120 to 180°).", "Another structure of this formula, one from the Materials Project in space group P2/c, lies 17 meV per atom below the crystal. That structure has a formation energy of −1.518 eV per atom and 18.1 Å³ per atom, and is listed with 16 atoms in its primitive cell. On its own mesh of k-points, that structure's gap is 2.8 eV in r²SCAN.", "No moments survive from a start with parallel spins.", "The band gap is indirect, from the zone-boundary point k = (0.5, 0.5, 0) to the zone-boundary point k = (1, 0, 0). The least direct gap lies at the zone-boundary point k = (1, 0, 0). Here k is in the reciprocal axes of the conventional cell.", "Without spin–orbit coupling, a wide gap in r²SCAN of an oxide of Bi is typically within about 10% of the measured edge of absorption."]}, "run_times": {"relaxation_and_ground_state": ["The learned potential PET-MAD, first guess at the structure, which DFT may not use (16 atoms): 14 s on 4 vCPUs (Intel Xeon).", "r²SCAN single point, 2 runs (16 atoms): 6 s (24 k-points) and 40 s (36 k-points, spin-polarised) on 4 vCPUs.", "r²SCAN relaxation, 3 runs (16 atoms): from 8 s (36 k-points, 4 steps) to 10 s (36 k-points, 8 steps) on 16 vCPUs (AMD EPYC), summing to 26 s.", "r²SCAN single point with band energies (16 atoms, 36 k-points, bands at 87 k-points): 11 s on 16 vCPUs (AMD EPYC).", "r²SCAN single point with band energies, 2 runs (16 atoms, 36 k-points): 14 s (bands at 21 k-points) and 14 s (bands at 15 k-points) on 4 vCPUs (AMD EPYC).", "r²SCAN+SOC single point with band energies, 2 runs (16 atoms, 24 k-points): 12 s (bands at 9 k-points) and 18 s (with a search for the band edges over many further k-points) on 16 vCPUs (AMD EPYC).", "Together these used 24 vCPU-minutes."]}}